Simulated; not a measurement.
{"formula": "Sc6AgAl2", "space_group": "P4_2/mnm", "property": "electric field gradients and quadrupole couplings", "method": {"name": "r²SCAN", "program": "dft", "known_error": "In our tests on 74 crystals, none a known magnet or with a U, 83 quadrupole couplings lay typically 10% from the measured ones, but small ones can be far off, and in four salts with nearly degenerate d orbitals Fe's Mössbauer splittings were mostly 1.6 to 3 times too large."}, "notes": ["The gradients are for atoms at rest. Vzz is the tensor's principal value of largest size. A coupling is the size of eQVzz/h, for the isotope's tabulated quadrupole moment Q (Stone, IAEA, INDC(NDS)-0833, 2021). A site's number counts its element's sites in the structure's order.", "The gradients are those of the magnetic state, whose order, uneven filling of the orbitals or slight distortion can give a site a gradient or an asymmetry that the structure's symmetry forbids. Where it makes a site's atoms differ, the largest is given. An NQR line leaves out the hyperfine field of that order, which would split it."], "caution": "Some of these results are doubtful; see the notes after them.", "values": {"sites": {"Sc1": {"Vzz_1e21_V_per_m2": 1.45, "asymmetry": 0.58, "isotope": "45Sc", "quadrupole_coupling_size_MHz": 7.73, "highest_NQR_line_MHz": 1.6}, "Sc2": {"Vzz_1e21_V_per_m2": -0.68, "asymmetry": 0.65, "isotope": "45Sc", "quadrupole_coupling_size_MHz": 3.63, "highest_NQR_line_MHz": 0.744}, "Ag": {"Vzz_1e21_V_per_m2": -1.06, "asymmetry": 0.8}, "Al": {"Vzz_1e21_V_per_m2": -0.68, "asymmetry": 0.59, "Vzz_axis": "along c", "isotope": "27Al", "quadrupole_coupling_size_MHz": 2.4, "highest_NQR_line_MHz": 0.679}}}, "structure": {"cell": {"a": 9.133, "c": 4.661}, "sites": [["Sc", "4f", 0.3716, 0.3716, 0], ["Sc", "8i", 0.0252, 0.3194, 0], ["Ag", "2a", 0, 0, 0], ["Al", "4g", 0.2967, 0.7033, 0]], "relaxed_in": "r²SCAN", "starting_structure": "a calculated one from the Alexandria database"}, "ground_state": {"method": "r²SCAN", "program": "dft", "energy_above_hull_meV_per_atom": 72, "magnetic_order": "antiferromagnetic", "kind_of_order_is_decided_in_this_method": false}, "notes_on_the_results": {"notes": ["By Löwdin's projections, Al's p orbital along the axis of Vzz holds 1.01 electrons, and the two across it 0.98 each on average. These counts move charge from anions to cations, so they compare only between sites with like neighbours, and to about 0.03 electron. In our tests an imbalance of under 0.2 electron followed the gradient poorly.", "At Sc1, Sc2 and Ag, a coarser mesh of k-points may change the gradient by up to a quarter, or by 0.04 × 10²¹ V/m² where it is small.", "Where the asymmetry is near 1, Vzz's sign and axis say little.", "The remaining notes are on the crystal's structure and ground state.", "The magnetic order is undecided, since the lowest states are too close to rank with confidence. DFT often gives a metal weak moments that the real one lacks, so this one's may not be real.", "In its magnetic order, a distortion shifts atoms by up to 0.01 Å, which is averaged out in the structure that is given."]}, "run_times": {"this_property": ["r²SCAN single point with electric field gradients, 2 runs (36 atoms, spin-polarised): 83 s (5×5×5 k-mesh) and 87 s (128 k-points) on 16 vCPUs (AMD EPYC).", "r²SCAN single point (36 atoms, 128 k-points, spin-polarised): 3.0 min on 16 vCPUs (AMD EPYC).", "Together these used 93 vCPU-minutes."]}}